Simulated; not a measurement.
{"formula": "LiMnScCl6", "space_group": "P-31c", "property": "relaxed structure and formation energy", "method": {"name": "r²SCAN+U (U = 1.7 eV on Mn)", "program": "dft", "known_error": "On oxides and halides with a U in our tests, it missed measured formation enthalpies by 0.03 eV per atom and volumes by 1% on average. Its competing phases and elements may have used any of our builds. Put on one zero, their energies agreed within 0.13 meV per atom in nine of ten, but about one magnetic run in fifty ended in another state."}, "notes": ["A learned potential took the relaxation's first steps, and DFT finished it. No distortion of lower symmetry was looked for, except any that an order of spins or orbitals brings, so the crystal may be unstable against one.", "The hull is built from a list of measured and predicted phases of these elements, in the same method. Most of those were relaxed by a learned potential and then loosely by DFT, which in a few left the potential's cell as it was.", "The energies of the metals with a U, and of O₂, F₂ and Cl₂, each have a shift that is fitted to measured formation enthalpies.", "The formation energy is relative to bcc Li, Mn's fitted energy, hcp Sc (ferromagnetic in r²SCAN, unlike the real metal; the moments lower that metal by about 40 meV per Sc atom) and Cl₂'s fitted energy.", "Our list of phases has no other structure of this formula, so none was compared.", "In our tests on five chlorides and bromides, the gap in r²SCAN with a U was up to 1.5 eV too narrow.", "r²SCAN+U can choose the wrong magnetic order, or give one to a crystal that really has none."], "values": {"formation_energy_eV_per_atom": -2.055, "energy_above_hull_meV_per_atom": 30, "band_gap_eV": 3.78, "gap_is_direct": false, "least_direct_gap_eV": 3.83, "density_g_per_cm3": 2.71, "volume_Å3_per_atom": 21.77, "magnetic_order": "antiferromagnetic", "kind_of_order_is_decided_in_this_method": true, "net_moment_μB_per_formula_unit": 0.0, "dimensions_of_bonding": 3, "is_polar": false, "nearest_neighbours_Å": {"Sc–Cl": 2.49, "Li–Cl": 2.54, "Mn–Cl": 2.57}, "neighbours": {"Li": "6 Cl at 2.54 Å [LiCl₆ octahedron]", "Mn": "6 Cl at 2.57 Å [MnCl₆ octahedron]", "Sc": "6 Cl at 2.49 Å [ScCl₆ octahedron]", "Cl": "1 Sc at 2.49 Å, 1 Li at 2.54 Å and 1 Mn at 2.57 Å"}, "shortest_distances_of_other_pairs_Å": {"Li–Sc": 3.63}, "lowest_mixture_of_other_formulas": [{"formula": "ScCl3", "space_group": "R-3", "share_of_atoms": 0.444, "formation_energy_eV_per_atom": -2.428, "structure_is_from": "the Materials Project"}, {"formula": "Li2MnCl4", "space_group": "Imma", "share_of_atoms": 0.389, "formation_energy_eV_per_atom": -1.883, "structure_is_from": "the Materials Project"}, {"formula": "MnCl2", "space_group": "R-3m", "share_of_atoms": 0.167, "formation_energy_eV_per_atom": -1.637, "structure_is_from": "the Materials Project"}], "energy_above_that_mixture_meV_per_atom": 30}, "structure": {"cell": {"a": 6.285, "c": 11.455}, "sites": [["Li", "2c", "1/3", "2/3", 0.25], ["Mn", "2b", 0, 0, 0], ["Sc", "2d", "2/3", "1/3", 0.25], ["Cl", "12i", 0.0062, 0.3407, 0.6263]], "relaxed_in": "r²SCAN+U (U = 1.7 eV on Mn)", "before_relaxation": {"source": "a calculated one from the Alexandria database", "space_group": "P-31c", "cell": {"a": 6.322, "c": 11.486}, "sites": [["Li", "2c", "1/3", "2/3", 0.25], ["Mn", "2b", 0, 0, 0], ["Sc", "2d", "2/3", "1/3", 0.25], ["Cl", "12i", 0.0077, 0.3389, 0.626]]}}, "notes_on_the_results": {"notes": ["Through its 6 Cl, Li shares edges with 3 Sc, and corners with 6 Mn. Through its 6 Cl, Mn shares corners with 6 Li and 6 Sc. Through its 6 Cl, Sc shares edges with 3 Li, and corners with 6 Mn.", "Occupations of the d shells' natural orbitals, out of 1 for each spin, with U = 1.7 eV on Mn: Mn, majority 1.00 × 3, 0.99 × 2 and minority 0.08 × 2, 0.02 × 3.", "The band gap is indirect, from L to a point near k = (0.33, 0.33, 0.33). The least direct gap lies at a point near k = (0.39, 0.21, 0.47). Here k is in the reciprocal axes of the conventional cell."]}, "run_times": {"relaxation_and_ground_state": ["The learned potential PET-OMat, first guess at the structure, which DFT may not use (18 atoms): 9 s on 4 vCPUs (Intel Xeon).", "r²SCAN+U single point, 3 runs (18 atoms, 32 k-points, spin-polarised): from 13 s to 24 s (light settings) on 4 vCPUs, summing to 54 s.", "r²SCAN+U single point, 6 runs (spin-polarised): from 14 s (36 atoms, 16 k-points, light settings) to 46 s (18 atoms, 144 k-points) on 16 vCPUs (Intel Xeon), summing to 2.5 min.", "r²SCAN+U relaxation (18 atoms, 32 k-points, spin-polarised, 5 steps): 13 s on 16 vCPUs (Intel Xeon).", "r²SCAN+U single point with band energies, 3 runs (18 atoms, 144 k-points, spin-polarised): from 27 s (bands at 42 k-points) to 63 s (bands at 104 k-points) on 16 vCPUs (Intel Xeon), summing to 2.2 min.", "Together these used 83 vCPU-minutes."]}}